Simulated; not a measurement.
{"formula": "Ca2Al2O5", "space_group": "Ima2", "property": "point defect", "of": {"defect": "interstitial Al"}, "method": {"name": "r²SCAN supercell at one k-point, searched from several starting structures in PBEsol, corrected for its size, and set against HSE06's band edges, with the energies of the states that are stable or nearly so from a larger supercell of 216 atoms", "program": "VASP 6.6.1, with our DFT code for the band edges and the permittivity, and pydefect 0.10.1 for the correction", "known_error": "This sort of defect wasn't checked systematically, but donors' levels deeper than 0.1 eV were 0.4 eV from measured ones on average, and anion vacancies' 0.6 eV; formation energies were 0.5 eV off for Schottky and Frenkel pairs, nearly all in halides, and a like calculation of neutral oxygen vacancies was 0.8 eV off; those tests had no larger supercell."}, "notes": ["Charges from +3 to +1 were calculated, in a supercell of 90 atoms whose images lie 11.0 Å apart. There, at one mean-value k-point, away from Γ, VASP relaxed 20 defect structures with PBEsol, and then, with r²SCAN, the best at each charge that the defect held. A relaxation stops, often at its first step in the second functional, once it is predicted to gain under 4 meV more in the first or 8 meV in the second, and that gain is counted. One that runs out of steps may have up to 50 meV left. The size correction (after Kumagai and Oba) uses a static permittivity of 9.8 to 14.3 by axis.", "The remaining notes are on the crystal's structure and ground state.", "The measured crystal that matches it was made under high pressure, and may be only metastable at normal pressure.", "The gap in r²SCAN is typically 20 to 30% too narrow, by our tests."], "caution": "Some of these results are doubtful; see the notes after them.", "values": {"host_band_gap_eV": 5.3, "stable_charges": [3, 1], "further_charges_may_be_stable": true, "transition_levels": [{"charges": "+3/+1", "above_valence_band_eV": 3.81, "below_conduction_band_eV": 1.49}], "formation_energy_with_fermi_level_at_valence_band_top_eV": {"+3": -5.98, "+1": 1.65}, "formation_energy_with_fermi_level_in_mid_gap_eV": 1.97, "growth_for_these_energies": {"favours_the_defect": "most", "chemical_potentials_from_elements_at_0_K_eV": {"Al": -0.09}, "in_equilibrium_with": ["solid CaAl₂ from the Materials Project", "solid Ca₆Al₇O₁₆ from the Materials Project"]}, "opposite_growth": {"chemical_potentials_from_elements_at_0_K_eV": {"Al": -6.8}, "in_equilibrium_with": ["O₂ gas at 1000 K and 1 bar", "solid CaO from the Materials Project"], "adds_to_formation_energy_eV": 6.71}}, "structure": {"cell": {"a": 14.374, "b": 5.404, "c": 5.228}, "sites": [["Ca", "8c", 0.1074, 0.0245, 0], ["Al", "4a", 0, 0, 0.4936], ["Al", "4b", 0.25, 0.5744, 0.0427], ["O", "4b", 0.25, 0.6365, 0.3791], ["O", "8c", 0.0104, 0.7477, 0.2447], ["O", "8c", 0.1412, 0.0562, 0.4792]], "relaxed_in": "r²SCAN", "starting_structure": "a measured one from the Crystallography Open Database"}, "ground_state": {"method": "r²SCAN", "program": "our DFT code", "energy_above_hull_meV_per_atom": 0, "magnetic_order": "none"}, "notes_on_the_results": {"notes": ["Aligned by the mean electrostatic potential, HSE06's valence-band top lies 0.80 eV below r²SCAN's, and its conduction-band bottom 0.18 eV above r²SCAN's, whose gap is 4.33 eV with the supercell's settings. Unless it is said below, a deep level stays put while those edges move, so its depth changes by that edge's shift.", "With r²SCAN, VASP also relaxed the states that are stable or nearly so in a larger supercell, of 216 atoms whose images lie 14.4 Å apart, and corrected them likewise. That changed their energies by +0.21 eV at +3 and 0.00 eV at +1. The results include those changes, while the structures and any other state's energy are the first cell's. Counting from the valence-band top, the first cell alone gave (+3/+1) unsettled at 3.92 eV; (+1/0) not settled. A still larger cell might move the formation energy by up to as much again, either way.", "The level (+3/+1) is where those two charges cross, but the charge +2 may be stable between them, since the search for a trapped electron found only one that has at most a quarter of its orbital on any one atom, and whose depth this method can't give. Such a carrier can still be a small polaron that one atom shares with its neighbours. By r²SCAN or r²SCAN+rVV10, with the self-interaction taken out, most that we examined had over two thirds of their orbital on seven atoms. The charge of +1 may not be stable at all, since the state at a charge of +2 may lie lower. It isn't known whether the defect can turn negative.", "At a charge of +3, it has 5 O at 1.86 to 1.91 Å. At a charge of +1, it has 3 O at 1.82 to 1.99 Å.", "From its element at 0 K, whatever else that would form, it costs 0.09 eV less.", "These further numbers aren't settled. A state at a charge of +2 isn't counted, since a carrier might trap itself more deeply. If it is counted, then by r²SCAN's own states, at +3, +2 and +1, the metastable (+3/+2) lies 1.17 eV below the conduction-band bottom. At a charge of +2 the search for a trapped electron found one that is bound by 1.28 eV, but only 20% of it lies on its leading atom. The distortion that traps the electron costs 2.45 eV, so that its light would peak at 1.57 eV. With a calculated band mass of 0.49 free-electron masses, a hydrogen-like model would bind the electron at a charge of 0 by roughly 0.051 eV.", "No charge more negative than +1 was calculated. The defect may rearrange again to take more carriers, so which of those are stable isn't known.", "These numbers aren't settled, and are only for information. With the Fermi level at the valence-band top, the formation energy came out at 6.90 eV or less at a charge of 0. A bound isn't a run's energy, but that of the next charge with a weakly bound carrier added.", "O₂ is taken as no richer than at 1000 K and 1 bar, and all else is at 0 K. With the Fermi level less than 1.99 eV above the valence-band top its energy is below zero, so it would form until it had pushed the Fermi level back.", "The size correction reaches 1.6 eV in the first supercell, so the energy at a charge of +3 is less sure. Only its likeliest places were calculated, so a lower one may have been missed. Only the nearest neighbours are listed, so longer bonds may be left out. HSE06 often makes so wide a gap too narrow, by a few tenths of an eV or, in the widest, by over 2 eV, so levels may lie further from one edge or both than is given, and one just inside the true gap may be missed. The edges' error also passes into the formation energies of charged states, and of those with a shallow or localised carrier."]}, "run_times": {"this_property": ["Our DFT code, r²SCAN single point (18 atoms, 72 k-points): 12 s on 4 vCPUs (AMD EPYC).", "Our DFT code, HSE06 single point with band energies (18 atoms, 32 k-points, bands at 2 k-points): 44 s on 16 vCPUs (AMD EPYC).", "Our DFT code, r²SCAN single point with band energies (18 atoms, 128 k-points, bands at 4 k-points): 16 s on 4 vCPUs (AMD EPYC).", "Our DFT code, r²SCAN DFPT Γ-point phonons, permittivity and Born charges with their ground state (18 atoms, 72 k-points, further k-points of its own for the field's response): 36 s on 16 vCPUs (AMD EPYC).", "pydefect, finite-size charge corrections, 32 runs: 2 to 5 s each on 4 vCPUs (AMD EPYC), summing to 89 s.", "Its runs, timed or not, include those on the perfect crystal, and any on an element, but not those behind its hull of competing phases."]}}